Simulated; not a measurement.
{"formula": "Ti2Ir2BiAs", "space_group": "Pm", "property": "point defect", "of": {"defect": "Ir vacancy", "site": ["Ir", "1a", 0.7437, 0, 0.0078]}, "method": {"name": "HSE06 supercell at one k-point, with the atoms held where r²SCAN left them after a search in PBEsol, and corrected for its size", "program": "VASP 6.6.1, with our DFT code for the band gap and the permittivities, and pydefect 0.10.1 for the correction"}, "notes": ["Each charge's spin was chosen at a k-point that splits degenerate levels, and in PBEsol unless another came close there, so a higher one may be the true one.", "The remaining notes are on the crystal's structure and ground state.", "With spin–orbit coupling a gap in r²SCAN is usually too narrow, so it needn't be nearer the real one than the gap without."], "caution": "Some of these results are doubtful; see the notes after them.", "values": {"host_band_gap_eV": 1.24, "stable_charges": [1, 0, -1, -2], "transition_levels": [{"charges": "+1/0", "above_valence_band_eV": 0.66, "below_conduction_band_eV": 0.59}, {"charges": "0/-1", "above_valence_band_eV": 0.94, "below_conduction_band_eV": 0.3}, {"charges": "-1/-2", "above_valence_band_eV": 1.09, "below_conduction_band_eV": 0.15}]}, "structure": {"cell": {"a": 10.539, "b": 4.289, "c": 10.606, "beta": 109.55}, "sites": [["Ti", "1a", 0, 0, 0], ["Ti", "1a", 0.2403, 0, 0.7553], ["Ti", "1a", 0.489, 0, 0.5099], ["Ti", "1a", 0.748, 0, 0.2739], ["Ti", "1b", 0.1194, 0.5, 0.3985], ["Ti", "1b", 0.3729, 0.5, 0.1353], ["Ti", "1b", 0.6128, 0.5, 0.8787], ["Ti", "1b", 0.8736, 0.5, 0.635], ["Ir", "1a", 0.0018, 0, 0.7563], ["Ir", "1a", 0.238, 0, 0.5174], ["Ir", "1a", 0.5071, 0, 0.2729], ["Ir", "1a", 0.7437, 0, 0.0078], ["Ir", "1b", 0.1239, 0.5, 0.1172], ["Ir", "1b", 0.3595, 0.5, 0.8732], ["Ir", "1b", 0.604, 0.5, 0.6242], ["Ir", "1b", 0.8728, 0.5, 0.4009], ["Bi", "1a", 0.2441, 0, 0.2622], ["Bi", "1a", 0.4926, 0, 0.0118], ["Bi", "1a", 0.7433, 0, 0.7555], ["Bi", "1b", 0.8746, 0.5, 0.1407], ["As", "1a", 0.9938, 0, 0.5134], ["As", "1b", 0.1202, 0.5, 0.8783], ["As", "1b", 0.3651, 0.5, 0.6342], ["As", "1b", 0.6203, 0.5, 0.39]], "relaxed_in": "r²SCAN", "starting_structure": "a calculated one from the Open Quantum Materials Database"}, "ground_state": {"method": "r²SCAN", "program": "our DFT code", "energy_above_hull_meV_per_atom": 69, "magnetic_order": "none"}, "notes_on_the_results": {"notes": ["Charges from +3 to −3 were calculated, in a supercell of 72 atoms whose images lie 10.5 Å apart. There, at one mean-value k-point, away from Γ, VASP relaxed 18 defect structures with PBEsol, and then, with r²SCAN, the best at each charge that the defect held. A relaxation stops, often at its first step in the second functional, once it is predicted to gain under 4 meV more in the first or 8 meV in the second, and that gain is counted. One that runs out of steps may have up to 50 meV left. The size correction (after Kumagai and Oba) uses a static permittivity of 27. Of three sites it is on the one that is lowest at a charge of +1, by 0.78 and 0.98 eV in PBEsol. Its other charges were started only there, and on another site its levels may differ. Of the eight sites that Ir has, only three were calculated.", "VASP then ran HSE06 on four of the defect's structures and on the perfect cell, with the atoms held. Those are the states that were stable in r²SCAN or might become so, and the hybrid hasn't tested any other charge. The valence-band top is the perfect cell's highest level, moved by r²SCAN's step from its k-point to the true top, and the gap of 1.2 eV is HSE06's by our DFT code. These values leave out spin–orbit coupling, which narrows the ground state's gap by 0.12 eV.", "As the Fermi level rises through the gap, the defect's charge goes from +1 to 0, then −1, then −2. (+1/0) lies 0.66 eV above the valence-band top and 0.59 eV below the conduction-band bottom. (0/−1) lies 0.94 eV above the valence-band top and 0.30 eV below the conduction-band bottom. (−1/−2) lies 1.09 eV above the valence-band top and 0.15 eV below the conduction-band bottom.", "Counting from the valence-band top, the study from r²SCAN's energies, in the same gap, has (+1/0) at 0.79 eV; (0/−1) at 1.02 eV; (−1/−2) at 1.20 eV.", "At a charge of +1, its 4 nearest Bi (at first 2.67 Å away) move about 0.25 Å inwards, and its 4 nearest Ti (at first 2.67 to 2.81 Å away) move about 0.1 Å outwards. At a charge of 0, with one unpaired electron and 66% of the atoms' spin on one Ti, its 4 nearest Bi (at first 2.67 Å away) move about 0.3 Å inwards, and its 4 nearest Ti (at first 2.67 to 2.81 Å away) move by up to 0.2 Å outwards. At a charge of −1, with two unpaired electrons and 77% of the atoms' spin on three Ti, its 4 nearest Bi (at first 2.67 Å away) move about 0.3 Å inwards, and its 4 nearest Ti (at first 2.67 to 2.81 Å away) move about 0.1 Å outwards. At a charge of −2, with three unpaired electrons and 85% of the atoms' spin on four Ti, its 4 nearest Bi (at first 2.67 Å away) move about 0.3 Å inwards, and its 4 nearest Ti (at first 2.67 to 2.81 Å away) move about 0.15 Å outwards.", "That near the conduction-band bottom, and at so high a charge, (−1/−2) may not lie in the gap at all, given the error of the correction for the cell's size.", "The charge −1 is stable by only 0.08 eV, which is within this method's error, so it may not be stable at all.", "The remaining notes are on the crystal's structure and ground state.", "The ground state's band edges weren't searched for again with spin–orbit coupling, so its gap with that may be too wide.", "Spin–orbit coupling narrows the gap in r²SCAN little, if at all. In our tests on such compounds of Pb, Bi or Po, that gap was typically 20 to 30% narrower than HSE06's, which may itself be too wide."], "on_the_method": {"known_error": "This sort of defect wasn't checked systematically, but donors' levels deeper than 0.1 eV were 0.3 eV from measured ones on average, and anion vacancies' 0.5 eV."}}, "run_times": {"this_property": ["Our DFT code, r²SCAN single point (24 atoms, 24 k-points): 58 s on 4 vCPUs (Intel Xeon).", "Our DFT code, HSE06 single point with band energies (24 atoms, 48 k-points, bands at 1 k-point): 7.2 min on 32 vCPUs (Intel Xeon).", "Our DFT code, r²SCAN single point with band energies (24 atoms, 48 k-points, bands at 4 k-points): 12 s on 16 vCPUs (AMD EPYC).", "Our DFT code, r²SCAN DFPT Γ-point phonons, permittivity and Born charges with their ground state (24 atoms, 63 k-points, 250-point k-mesh for the density and further k-points of its own for the field's response): 12 min on 16 vCPUs (AMD EPYC).", "pydefect, finite-size charge corrections, 23 runs: 2 to 3 s each on 4 vCPUs (AMD EPYC), summing to 62 s.", "Its runs, timed or not, include those on the perfect crystal, and the semilocal search for the defect's structures."]}}